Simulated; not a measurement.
{"formula": "HfZnSi", "space_group": "Pnma", "property": "electric field gradients and quadrupole couplings", "method": {"name": "r²SCAN", "program": "dft", "known_error": "In our tests on 74 crystals, 83 quadrupole couplings of various elements lay typically 10% from the measured ones, and within 25% four times in five, though small ones can be far off."}, "notes": ["The gradients are for atoms at rest. Vzz is the tensor's principal value of largest size. A coupling is the size of eQVzz/h, for the isotope's tabulated quadrupole moment Q (Stone, IAEA, INDC(NDS)-0833, 2021).", "Spin–orbit coupling is left out, which can move the gradients at and beside Hf. In our tests it moved some heavy elements' by next to nothing, and Bi's in Bi₂Se₃ by over half."], "caution": "Some of these results are doubtful; see the notes after them.", "values": {"sites": {"Hf": {"Vzz_1e21_V_per_m2": -8.69, "asymmetry": 0.06, "isotope": "177Hf", "quadrupole_coupling_size_MHz": 708, "highest_NQR_line_MHz": 152}, "Zn": {"Vzz_1e21_V_per_m2": 2.89, "asymmetry": 0.33, "Vzz_axis": "at 64° to its shortest bond (to Si)", "isotope": "67Zn", "quadrupole_coupling_size_MHz": 8.52, "highest_NQR_line_MHz": 2.5}, "Si": {"Vzz_1e21_V_per_m2": 3.4, "asymmetry": 0.01}}}, "structure": {"cell": {"a": 6.435, "b": 3.848, "c": 7.68}, "sites": [["Hf", "4c", 0.0133, 0.25, 0.1748], ["Zn", "4c", 0.1701, 0.25, 0.5798], ["Si", "4c", 0.2802, 0.25, 0.8869]], "relaxed_in": "r²SCAN", "starting_structure": "a calculated one from the Alexandria database"}, "ground_state": {"method": "r²SCAN", "program": "dft", "energy_above_hull_meV_per_atom": 67, "magnetic_order": "none"}, "notes_on_the_results": {"notes": ["At Hf and Si, a coarser mesh of k-points may change the gradient by up to a quarter, or by 0.04 × 10²¹ V/m² where it is small."]}, "run_times": {"this_property": ["r²SCAN single point with electric field gradients, 2 runs (12 atoms): 21 s (480 k-points) and 26 s (980 k-points) on 16 vCPUs (Intel Xeon)."]}}